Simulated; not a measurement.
{"formula": "Sr2AgGe", "space_group": "P2_1/m", "property": "electric field gradients and quadrupole couplings", "method": {"name": "r²SCAN", "program": "dft", "known_error": "In our tests on 74 crystals, 83 quadrupole couplings of various elements lay typically 10% from the measured ones, and within 25% four times in five, though small ones can be far off."}, "notes": ["The gradients are for atoms at rest. Vzz is the tensor's principal value of largest size. A coupling is the size of eQVzz/h, for the isotope's tabulated quadrupole moment Q (Stone, IAEA, INDC(NDS)-0833, 2021). A site's number counts its element's sites in the structure's order."], "caution": "Some of these results are doubtful; see the notes after them.", "structure": {"cell": {"a": 6.229, "b": 4.71, "c": 8.839, "beta": 109.94}, "sites": [["Sr", "2e", 0.205, 0.25, 0.4312], ["Sr", "2e", 0.7136, 0.25, 0.9274], ["Ag", "2e", 0.6628, 0.25, 0.2772], ["Ge", "2e", 0.1505, 0.25, 0.7871]], "relaxed_in": "r²SCAN", "starting_structure": "a calculated one from the Alexandria database"}, "values": {"sites": {"Sr1": {"Vzz_1e21_V_per_m2": 2.12, "asymmetry": 0.5, "isotope": "87Sr", "quadrupole_coupling_size_MHz": 15.6, "highest_NQR_line_MHz": 2.55}, "Sr2": {"Vzz_1e21_V_per_m2": 1.5, "asymmetry": 0.86, "isotope": "87Sr", "quadrupole_coupling_size_MHz": 11.1, "highest_NQR_line_MHz": 1.73}, "Ag": {"Vzz_1e21_V_per_m2": 15.8, "asymmetry": 0.83}, "Ge": {"Vzz_1e21_V_per_m2": 4.37, "asymmetry": 0.79, "Vzz_axis": "at 58° to its shortest bond (to Ag)", "isotope": "73Ge", "quadrupole_coupling_size_MHz": 20.7, "highest_NQR_line_MHz": 3.27}}}, "ground_state": {"method": "r²SCAN", "program": "dft", "energy_above_hull_meV_per_atom": 56, "magnetic_order": "none"}, "notes_on_the_results": {"notes": ["By Löwdin's projections, Ge's p orbital along the axis of Vzz holds 1.07 electrons, and the two across it 1.15 each on average. These counts move charge from anions to cations, so they compare only between sites with like neighbours, and to about 0.03 electron. In our tests an imbalance of under 0.2 electron followed the gradient poorly.", "At Sr1, Sr2 and Ag, a coarser mesh of k-points may change the gradient by up to a quarter, or by 0.04 × 10²¹ V/m² where it is small.", "Where the asymmetry is near 1, Vzz's sign and axis say little."]}, "run_times": {"this_property": ["r²SCAN single point with electric field gradients, 2 runs (8 atoms): 16 s (756 k-points) and 30 s (1,638 k-points) on 16 vCPUs (AMD EPYC).", "r²SCAN single point (8 atoms, 378 k-points): 15 s on 16 vCPUs (AMD EPYC).", "Together these used 16 vCPU-minutes."]}}